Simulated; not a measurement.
{"material": "amorphous Al₀.₉Y₀.₁O₁.₅ on monolayer MoS₂", "family": "amorphous insulators on monolayer channels", "design": {"channel": "MoS2", "host": "Al", "guest": "Y", "share": 0.1, "nitrogen": 0}, "what": "one periodic stack of amorphous Al₀.₉Y₀.₁O₁.₅ and monolayer MoS₂, with two interfaces", "formula": "Al47Mo12Y5H8O82S24", "method": "A stack is periodic, with one perfect trigonal prismatic sheet of 12 formula units between the two faces of a film of the insulator. The film was melted and quenched alone by the learned potential PET-MAD, with every mass set to 25 u, and four hydrogens on each face, which extra anions balance (two H₂O in an oxide). Restraints kept it within 21 Å, the anions apart, and each hydrogen on an anion near its face. That potential, with D3's dispersion, laid the sheet on the film and set the stack's height. Then r²SCAN+rVV10 relaxed its atoms for up to about eight steps at Γ, and r²SCAN at one other k-point lined up the sheet and the film's middle by the potentials at their atoms. The insulator's edges are medians over 6 cells of the glass alone, which PET-MAD quenched and r²SCAN relaxed. They are from PBE0 with 1/ε∞ of exact exchange, in one snapshot of PET-MAD's zero-point and 300 K vibrations. The sheet is cut from the 2H crystal, as r²SCAN+rVV10 relaxes that. Its edges are the free sheet's in HSE06, each moved as spin–orbit coupling moves r²SCAN's. The code is our DFT code, but for the crystal, the spin–orbit shifts and the glass's ε∞, which are VASP's.", "check_against_measurements": {"summary": "This method failed its check, against 20 barriers for holes by photoemission on MoS₂ and WS₂ of one or more layers. A change of insulator was 1.31 eV off (root mean square), where 0.5 was allowed and predicting no change gives 1.28. The values were 1.0 eV off, and the worst, one each of TiO₂ and ZnO, 2.5 eV. Three changes of channel on silica were 0.95 eV off, against 0.57. Six conduction edges by internal photoemission were from 0.4 eV too low to 1.4 eV too high. These figures are from before hydrogen was tethered to the anions in the melt. The channel's gap, which the barrier for electrons subtracts, is unchecked, as are the density, the permittivity and the bonds.", "properties": {}}, "caveats": ["The barriers rest on the dipoles of the film's faces, which the potential and the assumed amount of hydrogen set, and the standard errors leave that out. The potential feels no long-range field, and nothing keeps a film unpolarised. So a stack's barriers are for the film's middle, between faces whose own can differ by 2 eV. An insulator that is grown on a sheet may meet it quite differently, and its screening of the sheet's gap isn't included.", "A stack has a gap if r²SCAN gives it over 0.3 eV at its one k-point. The others are averaged in, and the mean is unsound if they are the majority.", "By our own rule, a cell is partly crystallised if its cations' strongest Bragg peak is over half a perfect crystal's. Glassy ones have 0.15 to 0.4 of it, and some lie between.", "The hybrid's gaps of these glasses can miss those of real films by about 2 eV either way. Silica's is 9.9 eV against a measured 8.9 (Afanas'ev and Stesmans, 2000).", "The quick quench leaves defects in some films, such as molecules of water, or silicon with under four anions."], "against_photoemission": "This very pair wasn't compared. In the check's Al₂O₃ on monolayer MoS₂, the insulator's conduction edge over the channel's valence edge is 0.31 eV above one group's measured value, and the barrier for holes is 0.61 eV below one group's measured value. In the check's Al₂O₃ on multilayer MoS₂, the barrier for holes is within 0.1 eV of the median of 2 series of measurements (whose values span 0.0 eV). This design may miss by another amount.", "this_stack": {"electron_barrier_ev": 1.96, "hole_barrier_ev": 2.999, "r2scan_gap_at_one_k_point_ev": 2.084}, "mean_of_all_stacks": {"electron_barrier_ev": 2.237, "hole_barrier_ev": 2.722, "percent_with_a_gap": 100.0}, "partly_crystallised": false, "strongest_bragg_peak_of_the_cations": 0.183, "closest_pair_across_without_hydrogen": {"atoms": "S–O", "angstrom": 2.78}, "hydrogens_on_no_anion": 0, "oxygens_with_two_or_more_hydrogens": 2, "quench_ps": 14.1, "structure_from_learned_potential": {"lattice_angstrom": [[11.0, 0.0, 0.0], [-5.5, 9.526, 0.0], [0.0, 0.0, 25.123]], "sites_fractional": [["Mo", 0.1556, 0.6454, 0.0495], ["S", 0.8224, 0.3112, 0.9876], ["S", 0.823, 0.3124, 0.1116], ["Mo", 0.323, 0.9774, 0.0494], ["S", 0.9896, 0.6444, 0.9872], ["S", 0.9887, 0.6452, 0.1111], ["Mo", 0.1547, 0.1447, 0.0486], ["S", 0.8226, 0.812, 0.9874], ["S", 0.8223, 0.8112, 0.1109], ["Mo", 0.3214, 0.4782, 0.0494], ["S", 0.9883, 0.1455, 0.9869], ["S", 0.9898, 0.1456, 0.1108], ["Mo", 0.4885, 0.8123, 0.05], ["S", 0.1555, 0.4786, 0.9876], ["S", 0.1553, 0.4783, 0.1115], ["Mo", 0.4888, 0.3102, 0.0496], ["S", 0.1557, 0.9776, 0.9878], ["S", 0.1546, 0.9772, 0.1095], ["Mo", 0.6561, 0.6442, 0.0487], ["S", 0.3228, 0.3119, 0.9873], ["S", 0.3204, 0.3106, 0.1107], ["Mo", 0.8227, 0.9787, 0.0493], ["S", 0.4882, 0.6456, 0.9879], ["S", 0.4896, 0.6447, 0.1113], ["Mo", 0.6564, 0.1454, 0.05], ["S", 0.3225, 0.8114, 0.9876], ["S", 0.322, 0.812, 0.1119], ["Mo", 0.8236, 0.4778, 0.0493], ["S", 0.49, 0.1442, 0.9882], ["S", 0.4888, 0.1449, 0.1118], ["Mo", 0.9882, 0.8099, 0.0489], ["S", 0.6558, 0.4749, 0.9873], ["S", 0.6563, 0.4781, 0.1109], ["Mo", 0.9887, 0.3119, 0.0494], ["S", 0.6553, 0.9788, 0.9878], ["S", 0.6567, 0.9793, 0.1119], ["O", 0.8215, 0.062, 0.5021], ["O", 0.36, 0.6911, 0.3924], ["Y", 0.0224, 0.288, 0.534], ["O", 0.6022, 0.6113, 0.3898], ["Al", 0.5103, 0.2091, 0.4486], ["Al", 0.5784, 0.2304, 0.3287], ["Al", 0.9524, 0.0542, 0.8003], ["O", 0.5269, 0.5298, 0.6917], ["O", 0.6069, 0.3306, 0.7069], ["Al", 0.1828, 0.2414, 0.3491], ["Al", 0.4728, 0.8365, 0.5907], ["Al", 0.8549, 0.4282, 0.5942], ["O", 0.2037, 0.9327, 0.8642], ["O", 0.7715, 0.5168, 0.5594], ["Al", 0.6289, 0.6798, 0.7276], ["O", 0.5731, 0.0081, 0.5665], ["Al", 0.5128, 0.6164, 0.8537], ["Al", 0.2681, 0.3604, 0.8139], ["O", 0.8978, 0.5702, 0.4347], ["O", 0.8825, 0.8962, 0.8312], ["Al", 0.7477, 0.7691, 0.3601], ["Y", 0.8307, 0.1051, 0.2934], ["O", 0.3322, 0.8864, 0.3145], ["Al", 0.6091, 0.4355, 0.5288], ["O", 0.6085, 0.1745, 0.4965], ["O", 0.3248, 0.1182, 0.4699], ["Al", 0.9228, 0.2585, 0.3903], ["O", 0.9644, 0.5086, 0.2377], ["Al", 0.9956, 0.5082, 0.4665], ["Al", 0.5942, 0.1773, 0.6732], ["O", 0.4905, 0.6014, 0.2811], ["Al", 0.4539, 0.3556, 0.7036], ["O", 0.1968, 0.4707, 0.7961], ["O", 0.1698, 0.6535, 0.4732], ["O", 0.6875, 0.2695, 0.6114], ["Y", 0.1397, 0.7051, 0.6759], ["O", 0.627, 0.6519, 0.7953], ["O", 0.4195, 0.6993, 0.8461], ["Al", 0.7, 0.153, 0.7691], ["Al", 0.5899, 0.7797, 0.2759], ["O", 0.3745, 0.8133, 0.6479], ["O", 0.8299, 0.5885, 0.8309], ["Al", 0.9098, 0.2125, 0.6657], ["O", 0.3938, 0.5795, 0.4708], ["O", 0.4157, 0.4292, 0.8538], ["O", 0.6001, 0.8162, 0.7051], ["O", 0.2178, 0.1132, 0.3727], ["O", 0.0595, 0.2822, 0.7109], ["O", 0.747, 0.1292, 0.3944], ["O", 0.8572, 0.0433, 0.6521], ["Al", 0.0094, 0.7088, 0.3883], ["O", 0.5509, 0.0376, 0.7259], ["O", 0.597, 0.4008, 0.4578], ["Al", 0.7803, 0.7193, 0.839], ["O", 0.1642, 0.8761, 0.3985], ["Y", 0.6141, 0.402, 0.8579], ["O", 0.8548, 0.6994, 0.3683], ["O", 0.1859, 0.0768, 0.2229], ["O", 0.7796, 0.2394, 0.7031], ["O", 0.995, 0.355, 0.4481], ["O", 0.0267, 0.9714, 0.4754], ["O", 0.5448, 0.877, 0.2349], ["Al", 0.7135, 0.5209, 0.4017], ["O", 0.765, 0.8931, 0.4092], ["O", 0.9423, 0.4493, 0.7656], ["Y", 0.9897, 0.8137, 0.5575], ["O", 0.8524, 0.1448, 0.7868], ["Al", 0.1746, 0.6297, 0.5464], ["O", 0.7627, 0.8481, 0.2983], ["O", 0.4726, 0.266, 0.5519], ["Al", 0.0217, 0.3312, 0.7772], ["O", 0.477, 0.1199, 0.3871], ["O", 0.9102, 0.516, 0.6591], ["O", 0.2446, 0.2985, 0.2823], ["O", 0.6342, 0.135, 0.2896], ["O", 0.4398, 0.1694, 0.8627], ["O", 0.1113, 0.7169, 0.5868], ["O", 0.5667, 0.8814, 0.3349], ["Al", 0.6393, 0.9506, 0.3971], ["O", 0.2226, 0.564, 0.2939], ["Al", 0.6489, 0.0373, 0.502], ["Al", 0.9896, 0.8597, 0.7184], ["O", 0.826, 0.7869, 0.6083], ["O", 0.0459, 0.033, 0.7434], ["Al", 0.3638, 0.7299, 0.4653], ["O", 0.5364, 0.8996, 0.4566], ["Al", 0.2719, 0.6569, 0.809], ["Al", 0.2621, 0.0537, 0.6369], ["Al", 0.2945, 0.178, 0.531], ["Al", 0.1668, 0.0179, 0.433], ["O", 0.3621, 0.7571, 0.5368], ["Al", 0.7494, 0.866, 0.6533], ["Al", 0.9848, 0.6141, 0.8003], ["O", 0.4712, 0.3505, 0.2132], ["O", 0.3041, 0.4211, 0.3677], ["O", 0.954, 0.144, 0.2294], ["Al", 0.3125, 0.0243, 0.3488], ["Al", 0.1671, 0.2017, 0.7181], ["O", 0.1352, 0.6723, 0.8367], ["Al", 0.2667, 0.7096, 0.3389], ["O", 0.2906, 0.2123, 0.668], ["Al", 0.4612, 0.8506, 0.7103], ["O", 0.3068, 0.7403, 0.7453], ["Al", 0.505, 0.9588, 0.2848], ["O", 0.2168, 0.4967, 0.5624], ["O", 0.5298, 0.5362, 0.55], ["O", 0.9399, 0.3096, 0.6083], ["O", 0.9768, 0.4731, 0.5353], ["O", 0.1252, 0.9041, 0.6684], ["Al", 0.8113, 0.4157, 0.7131], ["Al", 0.3333, 0.2205, 0.2485], ["O", 0.7797, 0.7707, 0.5073], ["Al", 0.0308, 0.4965, 0.2972], ["Al", 0.6773, 0.7062, 0.5647], ["Al", 0.3525, 0.4847, 0.5308], ["Al", 0.3231, 0.4797, 0.2968], ["O", 0.082, 0.6363, 0.3464], ["Al", 0.4267, 0.5675, 0.4032], ["O", 0.6735, 0.3938, 0.3544], ["O", 0.0121, 0.7242, 0.7449], ["O", 0.4045, 0.1577, 0.2978], ["O", 0.4375, 0.0907, 0.6326], ["O", 0.0914, 0.2235, 0.8178], ["O", 0.2413, 0.2997, 0.5219], ["O", 0.323, 0.3081, 0.7564], ["O", 0.9307, 0.3387, 0.3288], ["Al", 0.5484, 0.158, 0.5697], ["Al", 0.8478, 0.9284, 0.4723], ["O", 0.6661, 0.2602, 0.8094], ["O", 0.191, 0.0357, 0.5725], ["O", 0.8088, 0.7892, 0.7082], ["O", 0.0071, 0.1702, 0.3641], ["O", 0.6061, 0.7947, 0.5995], ["O", 0.6574, 0.632, 0.8903], ["H", 0.0265, 0.1216, 0.2211], ["H", 0.0231, 0.5549, 0.2076], ["H", 0.1846, 0.0001, 0.2043], ["H", 0.5221, 0.4435, 0.228], ["H", 0.4985, 0.1479, 0.8395], ["H", 0.3473, 0.0802, 0.8668], ["H", 0.1879, 0.8375, 0.8548], ["H", 0.153, 0.919, 0.897]]}, "structure_after_r2scan": {"lattice_angstrom": [[11.0, 0.0, 0.0], [-5.5, 9.526, 0.0], [0.0, 0.0, 25.123]], "sites_fractional": [["Mo", 0.1442, 0.5827, 0.0451], ["S", 0.8103, 0.2478, 0.9825], ["S", 0.8108, 0.2501, 0.1072], ["Mo", 0.3108, 0.9155, 0.0454], ["S", 0.9783, 0.5837, 0.9827], ["S", 0.976, 0.5806, 0.107], ["Mo", 0.1432, 0.0826, 0.0446], ["S", 0.8134, 0.7516, 0.984], ["S", 0.809, 0.7483, 0.1077], ["Mo", 0.3098, 0.4155, 0.045], ["S", 0.9762, 0.0823, 0.9826], ["S", 0.9778, 0.0831, 0.1071], ["Mo", 0.4769, 0.7497, 0.0455], ["S", 0.1437, 0.4161, 0.9826], ["S", 0.1436, 0.4155, 0.1075], ["Mo", 0.4761, 0.2483, 0.044], ["S", 0.1429, 0.9143, 0.9835], ["S", 0.1438, 0.9163, 0.1072], ["Mo", 0.6438, 0.5833, 0.0443], ["S", 0.3089, 0.2489, 0.9821], ["S", 0.3098, 0.2482, 0.1062], ["Mo", 0.8107, 0.9163, 0.0454], ["S", 0.4752, 0.5833, 0.9836], ["S", 0.4774, 0.5822, 0.1073], ["Mo", 0.6439, 0.0825, 0.0453], ["S", 0.3107, 0.7495, 0.9831], ["S", 0.3102, 0.7489, 0.1078], ["Mo", 0.8108, 0.4153, 0.044], ["S", 0.4768, 0.0803, 0.983], ["S", 0.4772, 0.0838, 0.1074], ["Mo", 0.9767, 0.7485, 0.0458], ["S", 0.6434, 0.4158, 0.9811], ["S", 0.6438, 0.4153, 0.1056], ["Mo", 0.9771, 0.2492, 0.045], ["S", 0.6437, 0.9156, 0.983], ["S", 0.6442, 0.9165, 0.1077], ["O", 0.8251, 0.0774, 0.5044], ["O", 0.3629, 0.7072, 0.3936], ["Y", 0.0276, 0.3045, 0.5351], ["O", 0.6069, 0.628, 0.392], ["Al", 0.5147, 0.2245, 0.4499], ["Al", 0.5825, 0.248, 0.3298], ["Al", 0.9545, 0.0673, 0.8025], ["O", 0.5307, 0.5448, 0.6943], ["O", 0.6097, 0.3452, 0.7091], ["Al", 0.1886, 0.2582, 0.3495], ["Al", 0.4757, 0.8507, 0.5926], ["Al", 0.8588, 0.4427, 0.596], ["O", 0.1961, 0.9572, 0.853], ["O", 0.7748, 0.5302, 0.5615], ["Al", 0.6314, 0.6957, 0.7297], ["O", 0.5759, 0.0229, 0.5687], ["Al", 0.513, 0.628, 0.8568], ["Al", 0.2695, 0.3745, 0.8166], ["O", 0.9015, 0.5848, 0.4353], ["O", 0.8871, 0.91, 0.8345], ["Al", 0.752, 0.7863, 0.3617], ["Y", 0.8371, 0.1244, 0.2934], ["O", 0.3369, 0.9034, 0.3157], ["Al", 0.6136, 0.4504, 0.5303], ["O", 0.6114, 0.189, 0.4982], ["O", 0.3293, 0.1336, 0.4712], ["Al", 0.9295, 0.2751, 0.3912], ["O", 0.9585, 0.5231, 0.2408], ["Al", 0.9995, 0.5237, 0.4677], ["Al", 0.5973, 0.1921, 0.6751], ["O", 0.4957, 0.6226, 0.2854], ["Al", 0.4565, 0.3705, 0.7061], ["O", 0.1972, 0.4844, 0.7993], ["O", 0.1734, 0.6695, 0.4745], ["O", 0.691, 0.2836, 0.6134], ["Y", 0.143, 0.7196, 0.6775], ["O", 0.6264, 0.6726, 0.7977], ["O", 0.4176, 0.7096, 0.8515], ["Al", 0.7029, 0.1665, 0.7712], ["Al", 0.5959, 0.7998, 0.278], ["O", 0.3772, 0.8264, 0.65], ["O", 0.829, 0.601, 0.8297], ["Al", 0.9128, 0.2278, 0.6674], ["O", 0.398, 0.5963, 0.4719], ["O", 0.4179, 0.4411, 0.8559], ["O", 0.6031, 0.8314, 0.706], ["O", 0.2243, 0.1309, 0.3736], ["O", 0.0615, 0.2969, 0.7132], ["O", 0.7535, 0.1476, 0.3963], ["O", 0.8602, 0.0581, 0.6541], ["Al", 0.0132, 0.7246, 0.389], ["O", 0.5541, 0.0519, 0.7277], ["O", 0.6019, 0.4157, 0.4591], ["Al", 0.7811, 0.7324, 0.8398], ["O", 0.1672, 0.8925, 0.3994], ["Y", 0.616, 0.4137, 0.8599], ["O", 0.8591, 0.7165, 0.3695], ["O", 0.1878, 0.09, 0.2217], ["O", 0.7826, 0.2541, 0.7051], ["O", 0.0013, 0.3715, 0.4492], ["O", 0.0329, 0.9925, 0.4764], ["O", 0.5498, 0.8954, 0.2365], ["Al", 0.7173, 0.5377, 0.4029], ["O", 0.7688, 0.9091, 0.4113], ["O", 0.9451, 0.4634, 0.7673], ["Y", 0.9952, 0.8311, 0.561], ["O", 0.8549, 0.1583, 0.7889], ["Al", 0.1786, 0.6453, 0.5478], ["O", 0.7687, 0.8681, 0.3003], ["O", 0.476, 0.2811, 0.5534], ["Al", 0.0231, 0.3446, 0.7797], ["O", 0.4817, 0.1374, 0.3878], ["O", 0.914, 0.5297, 0.6612], ["O", 0.2509, 0.315, 0.2828], ["O", 0.6398, 0.1537, 0.291], ["O", 0.4398, 0.1833, 0.8633], ["O", 0.1151, 0.7313, 0.5889], ["O", 0.5722, 0.9015, 0.3366], ["Al", 0.6456, 0.9693, 0.3988], ["O", 0.2257, 0.5799, 0.2945], ["Al", 0.6523, 0.0523, 0.5043], ["Al", 0.9932, 0.8752, 0.7202], ["O", 0.8289, 0.8001, 0.6113], ["O", 0.0483, 0.0476, 0.7453], ["Al", 0.3677, 0.7466, 0.4665], ["O", 0.5407, 0.9162, 0.458], ["Al", 0.2733, 0.6709, 0.8125], ["Al", 0.2653, 0.0697, 0.6389], ["Al", 0.298, 0.1936, 0.5321], ["Al", 0.1714, 0.0349, 0.4338], ["O", 0.3659, 0.7738, 0.5381], ["Al", 0.7523, 0.8805, 0.6553], ["Al", 0.987, 0.6284, 0.8015], ["O", 0.4627, 0.3592, 0.2073], ["O", 0.3078, 0.4378, 0.3685], ["O", 0.9576, 0.1618, 0.2286], ["Al", 0.3172, 0.0415, 0.3493], ["Al", 0.1695, 0.2168, 0.7205], ["O", 0.1364, 0.6889, 0.8388], ["Al", 0.271, 0.7261, 0.3396], ["O", 0.2931, 0.2272, 0.6705], ["Al", 0.4638, 0.865, 0.7125], ["O", 0.3118, 0.755, 0.7487], ["Al", 0.5101, 0.9777, 0.2861], ["O", 0.222, 0.5132, 0.5636], ["O", 0.535, 0.5524, 0.5507], ["O", 0.9445, 0.3248, 0.6098], ["O", 0.9806, 0.4883, 0.5366], ["O", 0.1272, 0.9189, 0.6695], ["Al", 0.8137, 0.4301, 0.7151], ["Al", 0.3348, 0.2337, 0.2476], ["O", 0.7885, 0.7893, 0.5101], ["Al", 0.0347, 0.5138, 0.2981], ["Al", 0.6826, 0.7215, 0.5666], ["Al", 0.3573, 0.501, 0.5319], ["Al", 0.328, 0.4965, 0.2972], ["O", 0.0865, 0.6535, 0.3469], ["Al", 0.4306, 0.5846, 0.4041], ["O", 0.6755, 0.4121, 0.3547], ["O", 0.0164, 0.7395, 0.7462], ["O", 0.4091, 0.1753, 0.2977], ["O", 0.4404, 0.1061, 0.6346], ["O", 0.0941, 0.236, 0.82], ["O", 0.2456, 0.316, 0.5227], ["O", 0.3253, 0.3246, 0.7585], ["O", 0.9373, 0.3553, 0.3296], ["Al", 0.5514, 0.1729, 0.5717], ["Al", 0.853, 0.9453, 0.4742], ["O", 0.6696, 0.2731, 0.812], ["O", 0.195, 0.0528, 0.5744], ["O", 0.8118, 0.8039, 0.711], ["O", 0.0126, 0.186, 0.3644], ["O", 0.6098, 0.8094, 0.6009], ["O", 0.6593, 0.6413, 0.8912], ["H", 0.0299, 0.1406, 0.2182], ["H", 0.0042, 0.5823, 0.2109], ["H", 0.1856, 0.0226, 0.1969], ["H", 0.5436, 0.4394, 0.2221], ["H", 0.4991, 0.1614, 0.8406], ["H", 0.3433, 0.0983, 0.8632], ["H", 0.1859, 0.8621, 0.8501], ["H", 0.1292, 0.9458, 0.8802]]}, "definitions": "The barrier for holes is the channel's valence edge less the insulator's, and that for electrons is the insulator's conduction edge less the channel's. By our own rule, the glass's valence edge passes over one filled level for every 20 anions, which in oxides usually puts it 0.2 to 0.7 eV under the highest, and with nitrogen can put it further. Its conduction edge passes over up to as many empty levels that are spread over fewer than ten atoms.", "run_times": ["r²SCAN and HSE06 on the channel in our DFT code, 2 runs (3 to 12 atoms): 8 to 30 s each on 16 vCPUs (AMD EPYC, Intel Xeon).", "melt, quench and vibrations of the glass with PET-MAD, 6 runs (120 atoms): 1,290 to 1,602 s each on 4 vCPUs (Intel Xeon).", "r²SCAN relaxation of the glass in our DFT code, 6 runs (120 atoms): 128 to 296 s each on 16 vCPUs (AMD EPYC, Intel Xeon).", "levels of the glass in our DFT code, once with HSE06 and twice with dielectric-dependent PBE0, 6 runs (120 atoms): 147 to 430 s each on 16 vCPUs (AMD EPYC, Intel Xeon).", "melt and quench of the film with PET-MAD, 16 runs (142 atoms): 984 to 2,576 s each on 4 vCPUs (AMD EPYC, Intel Xeon).", "relaxation of the sheet on the film with PET-MAD and D3, 16 runs (178 atoms): 460 to 798 s each on 4 vCPUs (AMD EPYC, Intel Xeon).", "r²SCAN+rVV10 relaxation of the stack in our DFT code, 16 runs (178 atoms): 43 to 178 s each on 16 vCPUs (AMD EPYC, Intel Xeon)."]}